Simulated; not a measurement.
{"formula": "TiTa5C4", "space_group": "C2/m", "property": "Bader charges", "method": {"name": "r²SCAN, with Bader's analysis of the density", "program": "our DFT code", "known_error": "In our tests on over 100 crystals, our DFT code's and VASP's mean charges of an element differed by 0.01 e in the median, and by about 0.3 e at most, in perchlorates, where our DFT code's match a calculation with all the electrons."}, "notes": ["Sites are numbered by element in the order of the structure's list, and are given only where an element's atoms differ by 0.05 e or more.", "A Bader charge is not an oxidation state: in a salt it's usually smaller, and in an alloy it also counts how the atoms share the space.", "Our own script averages the atoms' charges, and gives any maximum of the density on a bond between two like atoms of a non-metal or metalloid to those atoms.", "Electrons between the atoms, as in an electride, count as an atom's unless the density has a maximum there.", "The values leave out spin–orbit coupling."], "structure": {"cell": {"a": 13.586, "b": 3.095, "c": 6.184, "beta": 103.61}, "sites": [["Ti", "2a", 0, 0, 0], ["Ta", "2c", 0, 0, 0.5], ["Ta", "4i", 0.3342, 0, 0.6731], ["Ta", "4i", 0.3355, 0, 0.1589], ["C", "4i", 0.1653, 0, 0.0838], ["C", "4i", 0.4973, 0, 0.7506]], "relaxed_in": "r²SCAN", "starting_structure": "a calculated one from the Alexandria database"}, "values": {"mean_charges_e": {"Ti": 1.76, "Ta": 1.24, "C": -1.99}, "charges_of_unlike_sites_e": {"Ta1": 1.24, "Ta2": 1.11, "Ta3": 1.37}, "mean_basin_volumes_Å3": {"Ti": 7.8, "Ta": 14.6, "C": 11.4}}, "ground_state": {"method": "r²SCAN", "program": "our DFT code", "energy_above_hull_meV_per_atom": 77, "magnetic_order": "none"}, "run_times": {"this_property": ["Our DFT code, r²SCAN single point with Bader charges (10 atoms, 756 k-points): 13 s on 16 vCPUs (AMD EPYC)."]}}